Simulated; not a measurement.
{"formula": "Mg6CoMnO8", "space_group": "P4/mmm", "property": "electronic permittivity and Born charges", "method": {"name": "HSE06 perturbation theory, with the ions held, on the structure from r²SCAN+U (U = 2.3 eV on Co and 1.7 eV on Mn), in its magnetic order and averaged over that order's domains", "program": "dft", "known_error": "In our tests of HSE06 on 15 magnetic insulators, beside four in which it gave no value or didn't finish, the electronic permittivity was typically 6% from the measured one, and no crystal's mean error was much over 10%, except in two compounds of Eu, whose values were 20 and 51% too high."}, "notes": ["The indices and the reflectance, at normal incidence, hold well below the gap and above the vibrations, and the polarisability is by Clausius and Mossotti's relation. A single permittivity is a mean over directions, and the single index and the reflectance follow from the mean electronic permittivity. The principal indices are listed lowest first, and the birefringence is their spread.", "Tensors have x along a and y in the plane of a and b, and a Born tensor is that of the atom at its site's listed position, with a row for each direction of the field. An element's sites are numbered in the structure's order.", "The structure's stability wasn't tested in HSE06.", "The remaining notes are on the crystal's structure and ground state.", "In our tests on oxides, the gap in r²SCAN with a U missed measured ones by 0.5 eV on average, and was about as often too wide as too narrow.", "r²SCAN+U can choose the wrong magnetic order, or give one to a crystal that really has none."], "caution": "The crystal's structure or ground state is in some doubt; see the notes after the results.", "values": {"electronic_permittivity": 3.46, "refractive_index": 1.86, "principal_refractive_indices": [1.856, 1.856, 1.869], "birefringence": 0.013, "reflectance_below_the_gap": 0.091, "electronic_polarisability_Å3_per_formula_unit": 16.5, "electronic_permittivity_tensor": [[3.45, 0, 0], [0, 3.45, 0], [0, 0, 3.49]], "born_charges_e": [{"site": "Mg1", "mean": 2.04, "tensor": [[2.06, 0, 0], [0, 2.06, 0], [0, 0, 1.99]]}, {"site": "Mg2", "mean": 2.03, "tensor": [[2.05, 0, 0], [0, 2.05, 0], [0, 0, 1.99]]}, {"site": "Mg3", "mean": 2.04, "tensor": [[2.06, 0, 0], [0, 2.0, 0], [0, 0, 2.06]]}, {"site": "Co", "mean": 2.1, "tensor": [[2.08, 0, 0], [0, 2.08, 0], [0, 0, 2.13]]}, {"site": "Mn", "mean": 2.31, "tensor": [[2.32, 0, 0], [0, 2.32, 0], [0, 0, 2.31]]}, {"site": "O1", "mean": -2.14, "tensor": [[-2.55, 0, 0], [0, -1.93, 0], [0, 0, -1.94]]}, {"site": "O2", "mean": -2.07, "tensor": [[-2.54, 0, 0], [0, -1.83, 0], [0, 0, -1.83]]}, {"site": "O3", "mean": -2.0}, {"site": "O4", "mean": -2.11, "tensor": [[-1.88, 0, 0], [0, -1.88, 0], [0, 0, -2.56]]}]}, "structure": {"cell": {"a": 4.25, "c": 8.493}, "sites": [["Mg", "1a", 0, 0, 0], ["Mg", "1b", 0, 0, 0.5], ["Mg", "4i", 0, 0.5, 0.2472], ["Co", "1c", 0.5, 0.5, 0], ["Mn", "1d", 0.5, 0.5, 0.5], ["O", "2e", 0, 0.5, 0.5], ["O", "2f", 0, 0.5, 0], ["O", "2g", 0, 0, 0.2499], ["O", "2h", 0.5, 0.5, 0.2449]], "relaxed_in": "r²SCAN+U (U = 2.3 eV on Co and 1.7 eV on Mn)", "starting_structure": "a calculated one from the Materials Project"}, "ground_state": {"method": "r²SCAN+U", "program": "dft", "energy_above_hull_meV_per_atom": 16, "magnetic_order": "antiferromagnetic"}, "notes_on_the_results": {"notes": ["The remaining notes are on the crystal's structure and ground state.", "The lowest calculated mixture of competing phases rests on the fitted energy of Co, with which that metal's compounds are usually off by 0.1 eV for each of its atoms, and seldom by over 0.3. Alloys and other metal-rich compounds of Co are left out in r²SCAN+U, and one of them might lower the mixture."]}, "run_times": {"this_property": ["HSE06 single point (32 atoms, 18 k-points, spin-polarised): 7.0 min on 16 vCPUs (Intel Xeon).", "HSE06 DFPT permittivity and Born charges with their ground state (32 atoms, 18 k-points, further k-points of its own for the field's response, spin-polarised): 7.9 min on 32 vCPUs (Intel Xeon).", "Together these used 6.1 vCPU-hours."]}}